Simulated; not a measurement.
{"formula": "Ba2ScAg3Bi4", "space_group": "P-4m2", "property": "plasma frequency and Fermi velocity", "method": {"name": "r²SCAN+rVV10", "program": "The DFT code and BoltzTraP2 26.3.1", "known_error": "In our tests on 28 metals, its plasma frequencies missed the measured ones by 13% in the median and were mostly too high, most of all in the magnets Fe and FeSn, at 1.7 and 2.6 times the measured."}, "notes": ["BoltzTraP2 interpolated the bands from 1155 irreducible k-points. The sums over the Fermi surface are at 300 K, without spin–orbit coupling. The plasma frequency is Drude's, unscreened. All electrons are taken to have one mean free path λ, which isn't calculated. Correlations that make electrons heavier are left out.", "These are the figures of the magnetic order that is given, and can change much with that order."], "caution": "The crystal's structure or ground state is in some doubt; see the notes after the results.", "values": {"plasma_frequency_eV": 3.5, "rms_fermi_velocity_1e5_m_per_s": 5.68, "resistivity_times_mean_free_path_1e-16_ohm_m2": 31.5, "lowest_plasma_frequency_eV": 0.92, "highest_plasma_frequency_eV": 4.24, "resistivity_times_mean_free_path_along_best_axis_1e-16_ohm_m2": 22.6, "resistivity_times_mean_free_path_along_worst_axis_1e-16_ohm_m2": 145, "spin_polarisation_of_current_percent": -18}, "structure": {"cell": {"a": 4.963, "c": 12.024}, "sites": [["Ba", "2g", 0, 0.5, 0.2682], ["Sc", "1a", 0, 0, 0], ["Ag", "1b", 0.5, 0.5, 0], ["Ag", "2g", 0, 0.5, 0.6291], ["Bi", "1c", 0.5, 0.5, 0.5], ["Bi", "1d", 0, 0, 0.5], ["Bi", "2g", 0, 0.5, 0.8648]], "relaxed_in": "r²SCAN+rVV10", "starting_structure": "a calculated one from the Alexandria database"}, "ground_state": {"method": "r²SCAN+rVV10", "program": "dft", "energy_above_hull_meV_per_atom": 85, "magnetic_order": "ferromagnetic", "kind_of_order_is_decided_in_this_method": false}, "notes_on_the_results": {"notes": ["The plasma frequency is 4.24 eV in the ab plane and 0.92 along c, with a root mean square of 3.50.", "The resistivity times λ is 22.6 × 10⁻¹⁶ Ω m² in the ab plane and 145 along c, with a harmonic mean of 31.5.", "The mean plasma frequency is 2.25 eV for the majority spin and 2.69 eV for the minority spin, which add in squares. In these sums the two spins have 0.30 and 0.13 states per eV and atom, with root-mean-square velocities of 4.37 and 7.92 × 10⁵ m/s. With one relaxation time, the current's spin polarisation is 18%, in favour of the minority spin.", "The remaining notes are on the crystal's structure and ground state.", "The magnetic order is undecided, since the lowest states are too close to rank with confidence. DFT often gives a metal weak moments that the real one lacks, so this one's may not be real."]}, "run_times": {"this_property": ["r²SCAN+rVV10 single point with band energies, 10 runs (10 atoms, 288 k-points, spin-polarised): from 32 s (bands at 40 k-points) to 5.1 min (bands at 577 k-points) on 16 vCPUs (AMD EPYC), summing to 18 min.", "BoltzTraP2, band interpolation and Boltzmann transport, 5 runs (10 atoms, 10 bands): from 8 s (40 irreducible k-points) to 16 s (1,155 irreducible k-points) on 4 vCPUs (Intel Xeon), summing to 54 s.", "Together these used 5.0 vCPU-hours."]}}